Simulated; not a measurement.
{"formula": "Cu2Au4Ga", "space_group": "I4/mmm", "property": "plasma frequency and Fermi velocity", "method": {"name": "r²SCAN", "program": "The DFT code and BoltzTraP2 26.3.1", "known_error": "In our tests on 28 metals, its plasma frequencies missed the measured ones by 13% in the median and were mostly too high, most of all in the magnets Fe and FeSn, at 1.7 and 2.6 times the measured."}, "notes": ["BoltzTraP2 interpolated the bands from 2844 irreducible k-points. The sums over the Fermi surface are at 300 K, without spin–orbit coupling. The plasma frequency is Drude's, unscreened. All electrons are taken to have one mean free path λ, which isn't calculated. Correlations that make electrons heavier are left out."], "values": {"plasma_frequency_eV": 6.63, "rms_fermi_velocity_1e5_m_per_s": 9.71, "resistivity_times_mean_free_path_1e-16_ohm_m2": 11.2, "lowest_plasma_frequency_eV": 6.34, "highest_plasma_frequency_eV": 6.77, "resistivity_times_mean_free_path_along_best_axis_1e-16_ohm_m2": 10.9, "resistivity_times_mean_free_path_along_worst_axis_1e-16_ohm_m2": 12.0}, "structure": {"cell": {"a": 5.834, "c": 6.781}, "sites": [["Cu", "4c", 0, 0.5, 0], ["Au", "8f", 0.25, 0.25, 0.25], ["Ga", "2a", 0, 0, 0]], "relaxed_in": "r²SCAN", "starting_structure": "a calculated one from the Alexandria database"}, "ground_state": {"method": "r²SCAN", "program": "dft", "energy_above_hull_meV_per_atom": 40, "magnetic_order": "none"}, "notes_on_the_results": {"notes": ["The plasma frequency is 6.77 eV in the ab plane and 6.34 along c, with a root mean square of 6.63. On their own k-mesh, these sums have 0.29 states per eV and atom at the Fermi level.", "The resistivity times λ is 10.9 × 10⁻¹⁶ Ω m² in the ab plane and 12.0 along c, with a harmonic mean of 11.2."]}, "run_times": {"this_property": ["r²SCAN single point with band energies, 2 runs (7 atoms, 384 k-points): 15 s (bands at 75 k-points) and 18 s (bands at 163 k-points) on 4 vCPUs (AMD EPYC).", "r²SCAN single point with band energies, 9 runs (7 atoms, 384 k-points): from 12 s (bands at 405 k-points) to 22 s (bands at 948 k-points) on 16 vCPUs (AMD EPYC), summing to 2.3 min.", "BoltzTraP2, band interpolation and Boltzmann transport, 5 runs (7 atoms, 3 bands): from 16 s (163 irreducible k-points) to 2.1 min (2,844 irreducible k-points) on 4 vCPUs (AMD EPYC), summing to 3.5 min.", "Together these used 53 vCPU-minutes."]}}